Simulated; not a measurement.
{"formula": "TiAl", "space_group": "P4/mmm", "property": "dilute substitutional solute", "of": {"solute": "W"}, "method": {"name": "r²SCAN supercell, relaxed in a fixed cell and corrected for its strain", "program": "dft", "known_error": "In pure non-magnetic metals, plain r²SCAN missed 22 measured heats of solution by 0.13 eV on average and up to 0.5, 32 changes of volume by 0.6 Å³ and up to 3.8, with transition metals' the worst, and 18 bindings with a vacancy by 0.07 eV and up to 0.2, and all three heats at saturation were 0.3 to 0.7 eV too high; no compound was checked; no magnet was checked in this functional."}, "notes": ["Those differ slightly, which adds to the error of any difference between the runs, and can by itself fail a check.", "One atom of W took the place of one of Ti or Al in an antiferromagnetic supercell of 48 atoms that repeats every 9.4 Å, and the atoms were relaxed in the fixed cell. Each of two unlike sites was calculated.", "No site between the atoms was calculated. Each relaxation kept its starting symmetry, so a lower form with less would have been missed. Zero-point motion and the entropy of vibrations are left out."], "caution": "Some of these results are doubtful; see the notes after them.", "values": {"heat_of_solution_from_its_element_eV": null, "heat_of_solution_at_saturation_eV": null, "change_of_volume_Å3_per_solute_atom": null}, "structure": {"cell": {"a": 2.81, "c": 4.075}, "sites": [["Ti", "1a", 0, 0, 0], ["Al", "1d", 0.5, 0.5, 0.5]], "relaxed_in": "r²SCAN", "starting_structure": "a calculated one from the Materials Project"}, "ground_state": {"method": "r²SCAN", "program": "dft", "energy_above_hull_meV_per_atom": 0, "magnetic_order": "antiferromagnetic", "kind_of_order_is_decided_in_this_method": false}, "notes_on_the_results": {"notes": ["With the W on Al, a check fails. It changes the moments of atoms over 5.7 Å away by up to 0.5 μB, so the supercell has left the crystal's magnetic state. So the numbers below are only as calculated, and none counts as a value.", "Its heat of solution on Ti is 0.30 eV, counted from bcc W (space group Im-3m). That is for the growth of the host that favours the solute most, with a chemical potential, counted from the element at 0 K, of −0.37 eV for Ti, in equilibrium with solid Ti₂Al₃ (structure by analogy). It would be 0.31 eV on Al, in the growth that favours each. So those differences aren't site preferences. In a growth in which the host is poorest in Ti, the W prefers the site of Ti to that of Al by 0.24 eV. In a growth in which the host is poorest in Al, the W prefers the site of Al to that of Ti by 0.21 eV. At saturation the heat on Ti is 0.33 eV, with chemical potentials, counted from the elements at 0 K, of −0.02 eV for W and −0.37 eV for Ti, in equilibrium with solid TiAl₂ from the Materials Project and solid TiW₈ from OQMD. That heat depends on how stable solid TiW₈ really is, for which only a predicted structure was used. The higher that is, the less dissolves.", "Relaxing moves the nearest atoms: 4 Ti by 0.04 Å inwards on average; 8 Al by 0.02 Å inwards on average. By the cell's stress and the host's bulk modulus, each atom of W would shrink the crystal by 3.2 Å³, or 20% of a mean atom's volume. The W has a moment of 0.18 μB. A real solute's may fluctuate or be screened, which this calculation can't show, and its size and heat depend on it. The cell has a net moment of 0.40 μB, along the solute's.", "The remaining notes are on the crystal's structure and ground state.", "The magnetic order is undecided, since the lowest states are too close to rank with confidence. Only some starts reach its moments, and DFT often gives such a metal moments that the real one lacks, so this one's may not be real."]}, "run_times": {"this_property": ["Choice of a supercell: 3 s on 16 vCPUs (AMD EPYC).", "r²SCAN single point, 8 runs (spin-polarised): from 29 s (4 atoms, 2,520 k-points) to 5.8 min (48 atoms, 210 k-points) on 16 vCPUs (AMD EPYC), summing to 14 min.", "r²SCAN relaxation in a fixed cell, 4 runs (48 atoms, 3×3×3 k-mesh, spin-polarised): from 49 s to 2.1 min (both of those: 4 steps) on 16 vCPUs (AMD EPYC), summing to 5.7 min.", "r²SCAN relaxation in a fixed cell, with its SCF unconverged (48 atoms, 3×3×3 k-mesh, spin-polarised): 10 min on 16 vCPUs (AMD EPYC).", "r²SCAN relaxation in a fixed cell (48 atoms, 3×3×3 k-mesh, spin-polarised, 5 steps): 29 min on 32 vCPUs (AMD EPYC).", "r²SCAN single point (48 atoms, 210 k-points, spin-polarised): 2.4 h on 16 vCPUs (AMD EPYC).", "Together these used 62 vCPU-hours.", "Its runs, timed or not, include those on the perfect crystal, but not any shared ones behind its elements' energies and its competing phases."]}}